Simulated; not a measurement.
{"formula": "MgTiSn(PO4)3", "space_group": "R3c", "property": "band gap and magnetic moments under pressure", "method": {"name": "r²SCAN+U (U = 1.4 eV on Ti), from cells of slightly less and more volume with the shape and atoms relaxed, at 0 K", "program": "dft", "known_error": "In our tests of r²SCAN on nine mostly stiff crystals without moments, the gap's dE/d ln V was on average 1.0 eV from the measured one and its dE/dP 7 meV per GPa, though a soft crystal's error per GPa can be many times that, and those tests say nothing of a magnet's slopes."}, "notes": ["The slopes leave out spin–orbit coupling, which can change them.", "The remaining notes are on the crystal's structure and ground state.", "r²SCAN+U can choose the wrong magnetic order, or give one to a crystal that really has none.", "A U can give moments to a compound with one d electron that really has none, as it does the metal SrVO₃, and VO₂, whose ions really pair."], "caution": "The crystal's structure or ground state is in some doubt; see the notes after the results.", "values": {"gap_slope_with_pressure_meV_per_GPa": 28.9, "gap_slope_with_log_volume_eV": -3.71, "least_direct_gap_slope_with_log_volume_eV": -3.72, "log_moment_slope_with_log_volume": 0.06, "hydrostatic_bulk_modulus_GPa": 128}, "structure": {"cell": {"a": 8.684, "c": 20.731}, "sites": [["Mg", "6a", 0, 0, -0.0003], ["Ti", "6a", 0, 0, 0.1394], ["Sn", "6a", 0, 0, 0.3516], ["P", "18b", -0.0012, 0.2975, 0.2446], ["O", "18b", 0.013, 0.1789, 0.9208], ["O", "18b", 0.1304, 0.4647, 0.9732], ["O", "18b", 0.1409, 0.4605, 0.8517], ["O", "18b", 0.1637, 0.4832, 0.2374]], "relaxed_in": "r²SCAN+U (U = 1.4 eV on Ti)", "starting_structure": "a calculated one from the Materials Project"}, "ground_state": {"method": "r²SCAN+U", "program": "dft", "energy_above_hull_meV_per_atom": 39, "band_gap_eV": 1.57, "band_gap_with_spin_orbit_eV": 1.58, "magnetic_order": "ferromagnetic", "kind_of_order_is_decided_in_this_method": false}, "notes_on_the_results": {"notes": ["With 2% less and more volume (steps of 0.02 in ln V), and the shape and atoms relaxed, in the same magnetic order, the pressure changes by +2.69 and −2.45 GPa, which is a bulk modulus of 128 GPa. Each 1% of volume changes a by 0.24% and c by 0.51%.", "The r²SCAN+U gap changes by +73 meV when squeezed and by −75 meV when stretched, so dE/d ln V is −3.71 eV and dE/dP is 28.9 meV per GPa.", "The gap stays direct, so the least direct gap has nearly the same slope.", "The integral of the spin density's size, which is 0.06 μB per atom, changes by −0.12% when squeezed and by +0.13% when stretched, so d ln m/d ln V is 0.06. The net moment doesn't change.", "The remaining notes are on the crystal's structure and ground state.", "The magnetic order is undecided, since the lowest states are too close to rank with confidence."]}, "run_times": {"this_property": ["r²SCAN+U relaxation in a fixed cell, 5 runs (36 atoms, 108 k-points, spin-polarised): from 36 s (3 steps) to 3.2 min (6 steps) on 16 vCPUs, summing to 9.8 min.", "r²SCAN+U single point with band energies, 3 runs (36 atoms, 108 k-points, bands at 24 k-points, spin-polarised): 33 to 61 s each on 16 vCPUs, summing to 2.2 min.", "Together these used 3.2 vCPU-hours."]}}